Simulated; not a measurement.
{"formula": "Sb2S3", "space_group": "Pnma", "property": "the elastic constants, and the bulk, shear and Young's moduli", "method": {"name": "small strains, starting from the crystal as relaxed in SCAN", "program": "VASP 6.6.1", "run_in": "SCAN", "as_run": ["VASP strained the relaxed crystal, in SCAN."], "by_quantity": ["bulk modulus: SCAN, Hill's mean"], "in_general": "The cell is strained slightly along each independent direction, its atoms are relaxed, and the elastic constants are read from the stresses, in the ground state's own method and magnetic order. The moduli are Hill's means for a dense polycrystal at 0 K. They say how a perfect crystal gives at first, and nothing of when it yields or breaks. Our DFT code, VASP or ABINIT gives the forces and stresses, and our own scripts fit the constants to them. Outside our DFT code they also relax the atoms, and they correct VASP's stress for its cutoff.", "caveats": ["The moduli of chains, molecules or separate atoms can depend strongly on how dispersion forces are treated. In our tests on seven such crystals, rVV10 multiplied r²SCAN's bulk modulus by 1.0 to 2.1, most in a noble gas and least in those with hydrogen bonds."]}, "notes": ["VASP strained the relaxed crystal, in SCAN.", "The moduli of chains, molecules or separate atoms can depend strongly on how dispersion forces are treated. In our tests on seven such crystals, rVV10 multiplied r²SCAN's bulk modulus by 1.0 to 2.1, most in a noble gas and least in those with hydrogen bonds."], "caution": "Some of these results are doubtful; see the notes after them.", "structure": {"cell": {"a": 11.725, "b": 3.85, "c": 11.241}, "sites": [["Sb", "4c", 0.0346, 0.25, 0.1736], ["Sb", "4c", 0.3555, 0.25, 0.9676], ["S", "4c", 0.0472, 0.25, 0.6243], ["S", "4c", 0.2042, 0.25, 0.3124], ["S", "4c", 0.3737, 0.25, 0.56]], "relaxed_in": "SCAN", "starting_structure": "a measured one from the Crystallography Open Database"}, "values": {"bulk_modulus_in_GPa": 28, "shear_modulus_in_GPa": 12, "Young's_modulus_in_GPa": 31}, "notes_on_the_results": {"notes": ["Elastic constants in GPa (atoms relaxed under strains of about 1%, x along a and y in the plane of a and b): C₁₁ = 31.7, C₁₂ = 14.0, C₁₃ = 11.6, C₂₂ = 99.2, C₂₃ = 28.4, C₃₃ = 46.4, C₄₄ = 23.9, C₅₅ = 14.1, C₆₆ = 2.3.", "A polycrystal, by Hill's mean: bulk modulus 27.9 GPa, shear modulus 11.9 GPa, Young's modulus 31.3 GPa, Poisson's ratio 0.31. The crystal is so anisotropic that the mean is only a rough guide, since Reuss's and Voigt's bounds put the shear modulus between 7.5 and 16.3 GPa."]}, "run_times": {"this_calculation": ["The learned potential PET-OMat, finite-difference Hessian to precondition DFT's relaxation, 7 runs (20 atoms): 8 to 11 s each on 4 vCPUs (Intel Xeon), summing to 66 s.", "VASP, SCAN relaxation in a fixed cell for the elastic constants, 7 runs (20 atoms, 40 k-points): from 24 min (5 steps) to 73 min (15 steps) on 16 vCPUs, summing to 5.2 h.", "Together these used 83 vCPU-hours."]}}